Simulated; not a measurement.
{"formula": "GaSCl", "space_group": "Pmn2_1", "property": "effective masses", "method": {"name": "r²SCAN+rVV10 without spin–orbit coupling or phonons, as the bare bands' conductivity masses, averaged over each edge's carriers at 300 K", "program": "The DFT code and BoltzTraP2 26.3.1", "known_error": "In our tests against HSE06 with spin–orbit coupling, r²SCAN's mean masses were 8% off for the electrons of 12 semiconductors and 13% off for the holes of nine, which were mostly too light."}, "notes": ["The layers lie in the ac plane.", "A carrier's mass is the harmonic mean over directions.", "The distance to the next band is the least at one k-point, among the states within 0.1 eV of the edge.", "The remaining notes are on the crystal's structure and ground state.", "The gap in r²SCAN+rVV10 is typically 20 to 30% too narrow, by our tests."], "values": {"electron_mass_mₑ": 0.42, "electron_masses_by_direction_mₑ": {"along a": 0.26, "along c": 0.58, "along b": 0.67}, "electron_mass_within_layers_mₑ": 0.36, "electron_density_of_states_mass_mₑ": 0.44, "effective_density_of_conduction_states_at_300_K_per_cm3": 7.4e+18, "conduction_bottom_at": "Γ", "distance_to_the_next_conduction_band_eV": 0.35, "hole_mass_mₑ": 1.9, "hole_masses_by_direction_mₑ": {"along a": 0.88, "along c": 2.9, "along b": 20}, "hole_mass_within_layers_mₑ": 1.3, "hole_density_of_states_mass_mₑ": 3.6, "effective_density_of_valence_states_at_300_K_per_cm3": 1.7e+20, "valence_top_at": "Γ", "distance_to_the_next_valence_band_eV": 0.0}, "structure": {"cell": {"a": 3.646, "b": 7.365, "c": 5.232}, "sites": [["Ga", "2a", 0, 0.1279, 0], ["S", "2a", 0, 0.8612, 0.2306], ["Cl", "2a", 0, 0.3653, 0.2337]], "relaxed_in": "r²SCAN+rVV10", "starting_structure": "a calculated one from the Alexandria database"}, "ground_state": {"method": "r²SCAN+rVV10", "program": "dft", "energy_above_hull_meV_per_atom": 0, "magnetic_order": "none"}, "run_times": {"this_property": ["r²SCAN+rVV10 single point with band energies, 2 runs (6 atoms, 105 k-points): 9 s (bands at 105 k-points) and 10 s (bands at 84 k-points) on 4 vCPUs (AMD EPYC).", "r²SCAN+rVV10 single point with band energies, 4 runs (6 atoms, 105 k-points): from 6 s (bands at 275 k-points) to 8 s (bands at 320 k-points) on 16 vCPUs (AMD EPYC), summing to 28 s.", "BoltzTraP2, band interpolation and Boltzmann transport (6 atoms, 6 bands, 691 irreducible k-points): 31 s on 4 vCPUs (AMD EPYC).", "Together these used 11 vCPU-minutes."]}}